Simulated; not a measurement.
{"formula": "Ba3Sn8Bi", "space_group": "P3m1", "property": "optical response and colour of a metal", "method": {"name": "r²SCAN", "program": "dft", "known_error": "In our tests on 21 metals, its reflectance near 633 nm missed the measured one by 4 percentage points in the median, but by 19 to 28 in copper, TiN and AuAl₂, and in an earlier test by 38 in VN."}, "notes": ["The spectrum is that of independent particles, without local fields or spin–orbit coupling. The free electrons' damping isn't calculated, but taken as 0.1 eV. The transitions between bands are smeared by 0.1 eV, and their lifetimes, which would smooth peaks and dips, are left out.", "A reflectance is a flat surface's at normal incidence, and the colour is that of its mirror reflection in daylight. They and ε are means over polarisations. The film is free-standing and has that mean ε, and the sunlight is AM1.5G. The sphere is far smaller than the wavelength, and a value for a range is a mean over photon energy.", "The lowest plasmon is taken as the first energy at which ε₁ rises through zero with an ε₂ under 2, or under 5 if that zero is sharp. The strongest peak of energy loss can lie far higher. Over 8 eV ε₁ often grazes zero, so the plasmon can be many eV wide, and another zero could have counted. Its energy hasn't been tested against measurement.", "The remaining notes are on the crystal's structure and ground state.", "r²SCAN puts grey tin, the reference for Sn, about 0.1 eV per atom too far below white tin, the metal (against the real difference in Mehl et al., arXiv:2010.07168). So a metal's formation energy can be about 0.1 eV too high for each Sn atom, as our fit to measured intermetallics also finds, with a wide scatter. That changes its energy above the hull only where elemental Sn is a competing phase."], "values": {"unscreened_plasma_energy_of_free_electrons_eV": 2.04, "least_unscreened_plasma_energy_over_polarisations_eV": 1.87, "polarisation_of_plasmon_and_onset": "across c", "lowest_plasmon_eV": 11.42, "interband_onset_eV": null, "reflectance_percent": {"450 nm": 63, "550 nm": 66, "633 nm": 67, "650 nm": 67}, "permittivity_at_633_nm": {"ε1": -9.9, "ε2": 27}, "interband_ε2": {"0.5 eV": 101, "0.75 eV": 61, "1 eV": 49, "1.25 eV": 42, "1.5 eV": 34, "2 eV": 26, "3 eV": 13, "5 eV": 4.5}, "plasmonic_quality_−ε1/ε2_at_633_nm": 0.37, "colour_CIELAB": {"L*": 85, "a*": 0, "b*": 3, "C*": 3}, "sunlight_absorbed_by_an_opaque_piece_percent": 33, "daylight_through_a_10_nm_film_percent": 19, "width_of_hyperbolic_range_eV": 0.0, "absorption_of_a_small_sphere_in_water_um2_per_um3": {"400 to 700 nm": 14, "700 to 1350 nm": 3.5}, "mean_interband_ε2_from_800_to_2500_nm": 52}, "structure": {"cell": {"a": 6.517, "c": 10.728}, "sites": [["Ba", "1a", 0, 0, 0], ["Ba", "1a", 0, 0, 0.3752], ["Ba", "1b", "1/3", "2/3", 0.5274], ["Sn", "1c", "2/3", "1/3", 0.4634], ["Sn", "1c", "2/3", "1/3", 0.8958], ["Sn", "3d", 0.4929, 0.5071, 0.2059], ["Sn", "3d", 0.8468, 0.1532, 0.6874], ["Bi", "1b", "1/3", "2/3", 0.9648]], "relaxed_in": "r²SCAN", "starting_structure": "a calculated one from the Alexandria database"}, "ground_state": {"method": "r²SCAN", "program": "dft", "energy_above_hull_meV_per_atom": 141, "magnetic_order": "none"}, "notes_on_the_results": {"notes": ["The free electrons' plasma energy is 2.04 eV (2.1 across c and 1.9 along c). The plasmon is given for light polarised across c, where the crystal conducts best. With the transitions between bands, the lowest plasmon lies at 11.42 eV, where that polarisation's ε₁ rises through zero and ε₂, with the free electrons' part, is 0.36.", "For light polarised across c, the ε₂ of the transitions between bands is already over 1 at 0.3 eV, the lowest energy that is looked at, so no onset is given. A clear window, in which it stays under 1 just above the plasmon, is looked for only where the plasmon lies under 5 eV.", "At 633 nm, depending on the polarisation, it reflects 70% across c and 63% along c, a contrast of 7 points.", "The absorption of a small sphere of it in water has no strong, clear peak between 0.5 and 5 eV, but rises to 115 μm² per μm³ by 5 eV. The sphere's plasmon needs ε₁ near −3.5 and a small ε₂.", "From 0.33 eV to 1.93 eV, ε₁ is negative for one polarisation and positive for another. But to count as hyperbolic it has to be larger in size than ε₂ in both, and no such range is 0.05 eV wide. Within that stretch it comes nearest at 0.52 eV, where ε is −55 + 122i across c and 27 + 39i along c."]}, "run_times": {"this_property": ["r²SCAN single point with independent-particle optics (12 atoms, 196 k-points, 201 bands, k·p interpolation between the k-points): 5.2 min on 4 vCPUs (Intel Xeon)."]}}